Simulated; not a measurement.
{"formula": "Zn4Se3S", "space_group": "P-43m", "property": "Seebeck coefficient against doping and temperature", "of": {"carriers": "holes"}, "method": {"name": "Boltzmann equation at a constant relaxation time, on HSE06's bands with spin–orbit coupling, as our own script fitted them to its levels and r²SCAN's", "program": "The DFT code and BoltzTraP2 26.3.1"}, "notes": ["BoltzTraP2 interpolated the bands from 70 k-points that symmetry leaves distinct, and misses further points near the edges by about 1 meV.", "Each mass is that of one parabolic band with as many holes and the same conductivity or Seebeck coefficient.", "While one sign of carrier conducts, the coefficient depends on how the relaxation time changes with energy, and not on its length. The second set of values has scattering in proportion to the density of states, which in doped crystals missed measurements by more, nearly always falling short, and sometimes had the wrong sign.", "Doping only moves the Fermi level in the static crystal's bands, which is crude at 10²¹ per cm³. Phonon drag and polarons are left out, and whether the crystal can be so doped or so heated isn't calculated.", "The remaining notes are on the crystal's structure and ground state.", "The gap in r²SCAN is typically 20 to 30% too narrow, by our tests."], "caution": "Some of these results are doubtful; see the notes after them.", "structure": {"cell": {"a": 5.597}, "sites": [["Zn", "4e", 0.2436, 0.2436, 0.2436], ["Se", "3c", 0, 0.5, 0.5], ["S", "1a", 0, 0, 0]], "relaxed_in": "r²SCAN", "starting_structure": "an ordered model of a disordered alloy, made by putting other elements into a structure from the Materials Project or the Crystallography Open Database and relaxing it with the learned potential PET-OMat"}, "values": {"net_doping_per_cm3": [1e+18, 1e+19, 1e+20, 1e+21], "seebeck_coefficient_microvolt_per_K": {"300 K": [502, 307, 135, 47], "600 K": [608, 411, 224, 93], "900 K": [678, 480, 288, 135]}, "seebeck_coefficient_with_scattering_by_density_of_states_microvolt_per_K": {"300 K": [443, 249, 86, 19], "600 K": [538, 341, 158, 43], "900 K": [599, 401, 211, 70]}, "conductivity_over_relaxation_time_1e18_per_ohm_m_s": {"300 K": [0.04, 0.4, 3.8, 32], "600 K": [0.037, 0.37, 3.6, 32], "900 K": [0.035, 0.35, 3.4, 32]}, "fermi_level_below_the_valence_band_top_eV": {"300 K": [-0.09, -0.02, 0.06, 0.27], "600 K": [-0.23, -0.11, 0.02, 0.25], "900 K": [-0.4, -0.22, -0.03, 0.23]}, "conductivity_mass_in_electron_masses": {"300 K": [0.7, 0.7, 0.74, 0.87], "600 K": [0.76, 0.76, 0.78, 0.88], "900 K": [0.81, 0.81, 0.82, 0.89]}, "seebeck_mass_in_electron_masses": {"300 K": [1.1, 1.1, 1.1, 1.6], "600 K": [1.2, 1.2, 1.3, 1.7], "900 K": [1.4, 1.4, 1.4, 1.8]}, "highest_power_factor_over_relaxation_time_1e10_W_per_m_K2_s": {"300 K": 7.2, "600 K": 28, "900 K": 58}, "doping_at_that_power_factor_per_cm3": {"300 K": 1e+21, "600 K": 1e+21, "900 K": 1e+21}, "seebeck_coefficient_at_that_power_factor_microvolt_per_K": {"300 K": 47, "600 K": 93, "900 K": 135}, "with_a_coefficient_of_at_least_100_microvolt_per_K": {"highest_power_factor_over_relaxation_time_1e10_W_per_m_K2_s": {"300 K": 7.1, "600 K": 27}, "doping_at_that_power_factor_per_cm3": {"300 K": 2e+20, "600 K": 8e+20}, "seebeck_coefficient_at_that_power_factor_microvolt_per_K": {"300 K": 104, "600 K": 101}}, "gap_of_these_bands_eV": 2.47}, "ground_state": {"method": "r²SCAN", "program": "dft", "energy_above_hull_meV_per_atom": 7, "magnetic_order": "none"}, "notes_on_the_results": {"notes": ["The bands are r²SCAN's, corrected by a fit to HSE06's own levels at 35 k-points. Near the edges the fit misses a point that is left out of it by about 1 meV, on average.", "The bands have a gap of 2.47 eV, against a gap of 1.91 eV in r²SCAN with spin–orbit coupling.", "Within 0.3 eV of their top, the valence bands have maxima at Γ (one valley, shared by 2 bands).", "The highest power factor is sought among the dopings of 10¹⁷ to 10²¹ per cm³ that give the coefficient the carriers' own sign, and leave the Fermi level within 0.5 eV of the gap. At 300, 600 and 900 K it is still rising at one of those limits. At 300 and 600 K its coefficient is under 100 μV/K in size, so the carriers' own conduction of heat would leave a poor thermoelectric."], "on_the_method": {"known_error": "In our only tests with gaps over 1 eV in r²SCAN, on three oxides and TiCoSb, whose gaps reach 2.2 eV, it fell short of all 14 measured coefficients, typically by a third."}}, "run_times": {"this_property": ["r²SCAN+SOC single point with band energies, 4 runs (8 atoms, 54 k-points): from 14 s (bands at 8 k-points) to 25 s (bands at 19 k-points) on 4 vCPUs (AMD EPYC), summing to 76 s.", "r²SCAN+SOC single point with band energies (8 atoms, 54 k-points, bands at 51 k-points): 11 s on 16 vCPUs (AMD EPYC).", "Gaussian-process model of a hybrid's correction to the bands, 3 runs: 1 to 2 s each on 4 vCPUs (AMD EPYC), summing to 5 s.", "HSE06+SOC single point with band energies, 2 runs (8 atoms, 3×3×3 k-mesh, light settings): 1.8 min (bands at 13 k-points) and 3.0 min (bands at 18 k-points) on 16 vCPUs (AMD EPYC).", "BoltzTraP2, band interpolation and Boltzmann transport (8 atoms, 12 bands, 70 irreducible k-points): 8 s on 4 vCPUs (AMD EPYC).", "BoltzTraP2, band interpolation and search for valleys (8 atoms, 12 bands, 70 irreducible k-points): 9 s on 4 vCPUs (AMD EPYC).", "Together these used 87 vCPU-minutes."]}}